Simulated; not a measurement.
{"step": "MoCl5* + Si* → MoCl4* + SiCl*", "face": "hexagonal MoSi₂(10-11)", "about": "Part of a network of reactions for the thermal atomic layer deposition of MoSi2 on itself. The slab was cut from the crystal at rev-vdW-DF2's lattice (a = 4.612, c = 6.600 Å), and is 6.8 Å thick, with its lowest 45% of atoms held and Si outermost. In rev-vdW-DF2 it had the lowest surface energy, by only 0.7%, of 24 endings of 6 low-index faces that aren't polar, each in its smallest cell, at chemical potentials midway between those of the film's equilibria with its two neighbouring solids. In rev-vdW-DF2's tests of this slab with Cl, CO and an adatom, a finer k-mesh than the energies' moved an energy of adsorption by up to 0.02 eV (1.5%), a wider cell (where the site was the same) by 0.02 eV (1.3%), and more held layers by 0.03 eV (2.0%), where the percentages are of those energies' mean size. The solid MoSi2 of a cycle's reactions is the usual form, against which this one's static energy is +0.028 eV an atom in rev-vdW-DF2. The film is taken to be this form of the crystal, though it may grow in another, or be amorphous.", "method": "Plane-wave PAW DFT in our DFT code. rev-vdW-DF2 made the structures and vibrations, from starts that learned potentials proposed, and r²SCAN+rVV10, optB88-vdW and RPBE are single points on those structures. optB88-vdW is close kin to rev-vdW-DF2, so their agreement shows little, and RPBE has no dispersion, so it binds large fragments too weakly. A star marks what is adsorbed. Each fragment is alone in its cell on a clean face, where a film that grows is crowded and rough. Energies are electronic, with no zero-point energy unless they say so. The slab is Mo18Si42, with its lowest 27 atoms held, in a cell of 1.07 nm² by 25 Å, with a dipole correction. Its k-mesh is 2×2 shifted for structures and 3×3 for energies, which are extrapolated from a Gaussian smearing of 0.2 eV. Each energy had a search for lower electronic states. rev-vdW-DF2's also tested for a magnet, and the other methods have spin only where it found one. Wavenumbers are with the slab held still, so by the reduced mass the stretch of a bond to one of its atoms is too low, by up to about half where that atom is much the lighter. Reactants and products are each at their lowest found, and apart, from runs that aren't among those timed here. For a metal complex that any cycle doses, a whole silane, H2, O2, O3 and N2O, that is only among the forms in which it lands from the gas. Atoms count as bonded within 1.22 times the sum of their covalent radii plus 0.1 Å, and hollows of different stacking aren't told apart.", "search": "The learned potential PET-MAD began 18 scans and 40 guesses with the bonds half made, and refined the lowest, which it also tried at 24 other places. Another learned potential climbed from 32 copies of the lowest tops. DFT tried 3 of the lowest paths, and a lower one may exist. Moves between sites and conformers are taken to be faster than the step. One calculator jumped between all these structures, which is the likely cause of any warning on its trajectory's energy.", "known_errors": ["Against 15 barriers of small molecules on Ru, Rh, Ir and NiAl, derived from measurements (three are those of functionals that match molecular beams, one of them RPBE), the mean absolute error was 0.41 eV (46% of the mean size) in rev-vdW-DF2, 0.50 (55%) in r²SCAN+rVV10, 0.35 (39%) in optB88-vdW and 0.16 (18%) in RPBE. On average rev-vdW-DF2 put the 7 from the gas 0.56 eV (77%) too low, the 5 splittings on the surface 0.29 eV (31%) too low and the 3 recombinations 0.28 eV (22%) too high. In rev-vdW-DF2, 29 differences between them of over 0.2 eV (0.87 on average) were 58% off, and 86% had the right sign. So rev-vdW-DF2 missed our pass mark (0.2 eV and 25%, with differences under 50% off and 85% right in sign). RPBE met it. Trends between faces are barely tested. No measured case had a halogen, a precursor or a large ligand, or was on Mo or a silicide.", "In all 26 whole reactions that were checked against tabulated enthalpies (of metal halides, carbonyls and RuO₄), all four methods put the way from the gaseous precursor to the film too far uphill, by a mean 1.6 to 1.9 eV a molecule (47% to 57% of the mean size). Their spread doesn't show this error, and how it's shared among the steps is unknown.", "A random 162 steps were searched again on PET-MAD alone, about three times as hard and from another seed. In rev-vdW-DF2 its top was over 0.1 eV lower (about 14% of a typical barrier) in 24, and that much higher in 11. Only 10 of the lower ones were converged saddles that lead to the products, and those were at most 0.5 eV lower.", "As a test of the program alone, VASP made r²SCAN+rVV10 single points on the same structures for 1099 steps of smaller fragments without spin. Its barriers differed from our DFT code's by a mean 0.004 eV (0.6% of their mean size), and by at most 0.03."], "outcome": "The top is a saddle that was converged on DFT's forces, with a negative curvature along its mode. DFT relaxations from its two sides gave the structures before and after it. Those could stop at 0.05 eV/Å, so either may be a shelf and no true minimum.", "top_above_the_reactants_eV": {"rev-vdW-DF2": 1.13, "r²SCAN+rVV10": 1.41, "optB88-vdW": 1.13, "RPBE": 1.05, "range": "0.36 eV, 31% of their mean size (0.28 eV without RPBE)"}, "reaction_energy_eV": {"rev-vdW-DF2": -0.4, "r²SCAN+rVV10": -0.2, "optB88-vdW": -0.38, "RPBE": -0.67, "range": "0.47 eV, 114% of their mean size (0.20 eV without RPBE)", "signs": "agree"}, "rates": {"about": "By transition-state theory, at kT/h over the highest in free energy of the top and the two sides, with no tunnelling, diffusion or count of equivalent paths. Where two fragments meet, a constant is per site, and is to be multiplied by both coverages. The adsorbate's atoms vibrate harmonically on a rigid slab, with imaginary modes and those under 50 cm⁻¹ raised to that, which understates the entropy of what is loosely bound.", "°C": [200, 300, 400], "forward": {"rev-vdW-DF2_zero_point_change_to_the_top_eV": -0.03, "rev-vdW-DF2_prefactor_over_the_top_at_300_°C_per_s": "1.1e+13", "log10_rate_constant_per_s": {"rev-vdW-DF2": [1.3, 3.4, 4.8], "r²SCAN+rVV10": [-1.7, 0.9, 2.7], "optB88-vdW": [1.3, 3.4, 4.8], "RPBE": [2.1, 4.0, 5.4], "range": [3.8, 3.1, 2.7], "range_without_RPBE": [3.0, 2.5, 2.1]}}, "backward": {"rev-vdW-DF2_zero_point_change_to_the_top_eV": -0.01, "rev-vdW-DF2_prefactor_over_the_top_at_300_°C_per_s": "8.1e+11", "log10_rate_constant_per_s": {"rev-vdW-DF2": [-4.2, -1.4, 0.6], "r²SCAN+rVV10": [-5.0, -2.1, 0.0], "optB88-vdW": [-4.0, -1.2, 0.8], "RPBE": [-6.3, -3.1, -0.9], "range": [2.3, 1.9, 1.7], "range_without_RPBE": [1.0, 0.9, 0.8]}}}, "in_rev-vdW-DF2": {"apart": {"MoCl5*": "Mo to 2 Mo and 2 Si; Cl to 1 Si (×3); Cl to 1 Mo and 1 Si", "Si*": "Si to 1 Mo and 4 Si", "MoCl4*": "Mo to 1 Mo and 3 Si; Cl to 1 Si; Cl to 1 Mo and 1 Si", "SiCl*": "Si to 2 Mo and 3 Si"}, "along_the_path": {"before": {"eV_against_the_top_on_the_structures_mesh": -0.6, "parting_Mo1–Cl2_Å": 2.59, "forming_Cl2–Si7_Å": 3.96, "bonded": "Mo to 1 Mo and 3 Si; Cl to 1 Si (×3); Cl to 1 Mo and 1 Si; Si to 2 Mo and 3 Si"}, "top": {"eV_against_the_top_on_the_structures_mesh": 0.0, "parting_Mo1–Cl2_Å": 2.65, "forming_Cl2–Si7_Å": 2.56, "bonded": "Mo to 1 Mo and 3 Si; Cl to 1 Si (×3); Cl to 1 Mo; Si to 2 Mo and 3 Si"}, "after": {"eV_against_the_top_on_the_structures_mesh": -1.26, "parting_Mo1–Cl2_Å": 4.54, "forming_Cl2–Si7_Å": 2.06, "bonded": "Mo to 1 Mo and 3 Si; Cl to 1 Si (×2); Cl to 1 Mo and 1 Si; Si to 2 Mo and 3 Si"}}, "at_the_top": {"bonds_to_the_slab_Å": {"Mo1–Si(s)": [2.57, 2.73, 2.78], "Mo1–Mo(s)": [3.36], "Cl2–Si(s)": [2.66], "Cl3–Si(s)": [2.21], "Cl4–Mo(s)": [2.52], "Cl5–Si(s)": [2.25], "Si7–Si(s)": [2.43, 2.75, 2.88], "Si7–Mo(s)": [2.6, 2.62]}, "own_bonds_Å": {"Mo1–Cl2": 2.65, "Mo1–Cl3": 2.54, "Mo1–Cl4": 2.47, "Mo1–Cl5": 2.49, "Mo1–Cl6": 2.37, "Cl2–Si7": 2.56}, "bader_charge_e": -1.42, "bader_charges_e": {"Mo1": 1.18, "Cl2": -0.53, "Cl3": -0.64, "Cl4": -0.54, "Cl5": -0.6, "Cl6": -0.49, "Si7": 0.2}, "work_function_eV": {"clean": 5.07, "with_it": 5.6}, "d_band_centre_of_the_bonded_atoms_when_clean_eV": -0.16, "moment_of_the_cell_μB": 0.88, "largest_move_of_a_slab_atom_Å": 1.24, "wavenumbers_cm-1": "81i 53 67 78 104 124 132 146 151 157 164 184 194 202 216 228 245 257 281 287 336", "structure_Å": "Mo1 0.00 0.00 1.56; Cl2 -1.11 2.30 2.27; Cl3 -2.47 -0.48 1.84; Cl4 0.36 -2.43 1.23; Cl5 2.38 0.19 2.27; Cl6 -0.24 -0.35 3.89; Si7 -2.90 2.81 0.51; Mo(s) 1.08 -1.76 -1.09; Si(s) -0.89 -0.13 -1.01; Si(s) 0.16 1.99 -0.05; Si(s) 2.31 0.20 0.02; Si(s) -3.08 -1.56 0.01; Mo(s) -1.80 2.18 -1.76; Mo(s) -3.18 4.86 -1.10; Si(s) -3.99 0.94 -0.60; Si(s) -0.70 4.33 -0.56; Si(s) -5.47 3.62 -0.01"}}, "notes_on_the_results": {"doubts": ["MoCl5* moves an atom of the slab by 0.99 Å, so it doesn't simply lie on the face as that was cut.", "MoCl4* moves an atom of the slab by 0.96 Å, so it doesn't simply lie on the face as that was cut.", "The top moves an atom of the slab by 1.24 Å, so it doesn't simply lie on the face as that was cut."]}, "run_times": ["a search for a fragment's poses with the learned potential PET-MAD (66 atoms): 1,134 s on 16 vCPUs (Intel Xeon).", "a search for a step's saddles with the learned potential PET-MAD (67 atoms): 2,395 s on 16 vCPUs (Intel Xeon).", "rev-vdW-DF2 search for a saddle and its ends in our DFT code, with the learned potential PET-MAD choosing the steps, 2 runs (67 atoms): 1,002 to 1,188 s each on 16 vCPUs (Intel Xeon).", "rev-vdW-DF2 relaxation of a slab in our DFT code (60 atoms): 35 s on 16 vCPUs (Intel Xeon).", "rev-vdW-DF2 single point on a slab in our DFT code, with a search for lower electronic states, 3 runs (60 to 67 atoms): 21 to 432 s each on 16 vCPUs (AMD EPYC, Intel Xeon).", "r²SCAN+rVV10 single point on a slab in our DFT code, with a search for lower electronic states, 2 runs (60 to 67 atoms): 94 to 179 s each on 16 vCPUs (AMD EPYC, Intel Xeon).", "optB88-vdW single point on a slab in our DFT code, with a search for lower electronic states, 2 runs (60 to 67 atoms): 38 to 192 s each on 16 vCPUs (AMD EPYC, Intel Xeon).", "RPBE single point on a slab in our DFT code, with a search for lower electronic states, 2 runs (60 to 67 atoms): 33 to 222 s each on 16 vCPUs (Intel Xeon).", "searches for saddles and their ends with a learned potential, and not DFT (67 atoms): 28 s on one shared H100.", "rev-vdW-DF2 force constants of an adsorbate by finite differences in our DFT code, 2 runs (67 atoms): 513 to 535 s each on 16 vCPUs (Intel Xeon)."]}